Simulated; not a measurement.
{"formula": "ScRuPtAl", "space_group": "F-43m", "property": "Bader charges", "method": {"name": "r²SCAN, with Bader's analysis of the density", "program": "our DFT code", "known_error": "In our tests on over 100 crystals, our DFT code's and VASP's mean charges of an element differed by 0.01 e in the median, and by about 0.3 e at most, in perchlorates, where our DFT code's match a calculation with all the electrons."}, "notes": ["A Bader charge is not an oxidation state: in a salt it's usually smaller, and in an alloy it also counts how the atoms share the space.", "Our own script averages the atoms' charges, and gives any maximum of the density on a bond between two like atoms of a non-metal or metalloid to those atoms.", "Electrons between the atoms, as in an electride, count as an atom's unless the density has a maximum there.", "The values leave out spin–orbit coupling."], "structure": {"cell": {"a": 6.227}, "sites": [["Sc", "4a", 0, 0, 0], ["Ru", "4c", 0.25, 0.25, 0.25], ["Pt", "4d", 0.75, 0.75, 0.75], ["Al", "4b", 0.5, 0.5, 0.5]], "relaxed_in": "r²SCAN", "starting_structure": "a calculated one from the Alexandria database"}, "values": {"mean_charges_e": {"Sc": 1.59, "Ru": -1.29, "Pt": -2.15, "Al": 1.86}, "mean_basin_volumes_Å3": {"Sc": 9.0, "Ru": 20.6, "Pt": 24.3, "Al": 6.4}}, "ground_state": {"method": "r²SCAN", "program": "our DFT code", "energy_above_hull_meV_per_atom": 10, "magnetic_order": "none"}, "run_times": {"this_property": ["Our DFT code, r²SCAN single point with Bader charges (4 atoms, 15×15×15 k-mesh): 10 s on 4 vCPUs (AMD EPYC)."]}}